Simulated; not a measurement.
{"formula": "Mg4SnSi", "space_group": "P4/mmm", "property": "refractive index and optical absorption", "method": {"name": "r²SCAN with spin–orbit coupling, by independent particles, with the shift that would give HSE06's gap without the coupling, and without excitons, local fields or phonons", "program": "dft", "known_error": "In our tests it missed 15 measured gaps of compounds of Tl, Pb or Bi by 0.4 eV on average, mostly too low, and eight refractive indices were 4% too high."}, "notes": ["Each transition is smeared by 0.1 eV, which limits how well an onset is placed.", "The remaining notes are on the crystal's structure and ground state.", "The ground state's two gaps alone don't show whether spin–orbit coupling has inverted the bands."], "caution": "Some of these results are doubtful; see the notes after them.", "values": {"refractive_index_at_long_wavelengths": 3.78, "electronic_permittivity": 14.3, "refractive_index_at_589_nm": 5.19, "refractive_index_at_589_nm_by_polarisation": {"across c": 5.14, "along c": 5.29}, "birefringence_at_long_wavelengths": 0.068, "birefringence_at_589_nm": 0.15, "abbe_number": null, "onset_of_direct_absorption_at_1_per_μm_eV": 1.8, "onset_above_band_gap_eV": 1.63, "onset_of_direct_absorption_at_10_per_μm_eV": 2.35, "direct_absorption_at_589_nm_per_μm": 3.1, "efficiency_of_an_ideal_solar_cell_0.5_μm_thick_by_direct_absorption_percent": 0.2}, "structure": {"cell": {"a": 4.624, "c": 6.581}, "sites": [["Mg", "4i", 0, 0.5, 0.2607], ["Sn", "1a", 0, 0, 0], ["Si", "1d", 0.5, 0.5, 0.5]], "relaxed_in": "r²SCAN", "starting_structure": "a calculated one from the Alexandria database"}, "ground_state": {"method": "r²SCAN", "program": "dft", "energy_above_hull_meV_per_atom": 20, "magnetic_order": "none"}, "notes_on_the_results": {"notes": ["Every transition is moved up by 0.08 eV, which without the coupling would make the least direct gap 0.40 eV, as in HSE06. The coupling narrows r²SCAN's least direct gap by 0.10 eV, to 0.22 eV, which the shift makes 0.30 eV. It narrows r²SCAN's band gap by 0.10 eV, and the same change turns the 0.27 eV in HSE06 into 0.17 eV.", "Direct absorption that is under 1 per μm, but can still matter in a thick piece, begins at the least direct gap of 0.30 eV. The absorption at 589 nm is rough: near that height above the edge, a sum on this k-mesh without the coupling is up to 30% off the converged absorption. The absorption that is given below without the coupling is the converged one.", "The polarisations' onsets lie close together: their spread, from where one reaches 1 per μm to where all do, is 0.03 eV.", "Up to 7 eV, the mean ε₂, smoothed by 0.1 eV, has a peak of 58 at 2.9 eV.", "Light of 589 nm lies above the direct gap, so the index there is the real part of a complex one, which we haven't tested and which can change fast with the wavelength. The mean index rises by 2.2915 from 656 to 486 nm, for an Abbe number of 1.8, which doesn't count, since the crystal absorbs at or near those wavelengths.", "Sunlight (AM1.5G) offers 69.0 mA/cm² above the band gap of 0.17 eV, of which a film 500 nm thick on a mirror, with no reflection at its front, absorbs 31.7 by direct transitions. With only the radiative loss of a perfect absorber with that gap, a film's efficiency would be 0.2%.", "Without the coupling, by the same functional and shift, absorption would reach 1 per μm at 1.85 eV, which is 1.58 eV above its band gap of 0.27 eV; at 589 nm the absorption would be 3.0 per μm and the index 5.20; a film's efficiency would be 1.2%.", "The onsets share the error of HSE06's gap. In our tests on 27 semiconductors to which it gave under 1 eV, HSE06 missed the measured gap by 0.2 eV on average.", "The remaining notes are on the crystal's structure and ground state.", "In r²SCAN, a gap as narrow as this crystal's is often half the real one, or less."]}, "run_times": {"this_property": ["r²SCAN single point (6 atoms, 64 k-points): 5 s on 4 vCPUs (AMD EPYC).", "HSE06 single point (6 atoms, 108 k-points): 11 s on 16 vCPUs (AMD EPYC).", "HSE06 single point with band energies, 3 runs (6 atoms, 108 k-points, bands at 3 k-points): 11 to 12 s each on 16 vCPUs (AMD EPYC), summing to 35 s.", "r²SCAN+SOC single point with band energies (6 atoms, 96 k-points, with a search for the band edges over many further k-points): 5 s on 16 vCPUs (AMD EPYC).", "r²SCAN+SOC ground state and band symmetries (6 atoms, 144 k-points): 14 s on 16 vCPUs (AMD EPYC).", "r²SCAN+SOC single point with independent-particle optics (6 atoms, 256 k-points, 16,384-point k-mesh for the optics, 112 bands): 3.3 min on 16 vCPUs (AMD EPYC).", "r²SCAN single point with independent-particle optics (6 atoms, 256 k-points, 16,384-point k-mesh for the optics, 56 bands): 32 s on 16 vCPUs (AMD EPYC).", "r²SCAN single point with independent-particle optics (6 atoms, 216 k-points, 56 bands, k·p interpolation between the k-points): 26 s on 4 vCPUs (AMD EPYC).", "Together these used 81 vCPU-minutes."]}}